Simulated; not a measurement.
{"formula": "ZrTiSn", "space_group": "I4/mmm", "property": "Bader charges", "method": {"name": "r²SCAN, with Bader's analysis of the density", "program": "our DFT code", "known_error": "In our tests on over 100 crystals, our DFT code's and VASP's mean charges of an element differed by 0.01 e in the median, and by about 0.3 e at most, in perchlorates, where our DFT code's match a calculation with all the electrons."}, "notes": ["A Bader charge is not an oxidation state: in a salt it's usually smaller, and in an alloy it also counts how the atoms share the space.", "Our own script averages the atoms' charges, and gives any maximum of the density on a bond between two like atoms of a non-metal or metalloid to those atoms.", "Electrons between the atoms, as in an electride, count as an atom's unless the density has a maximum there.", "The values leave out spin–orbit coupling.", "The remaining notes are on the crystal's structure and ground state.", "r²SCAN can give a metal moments that are too large, or that the real one lacks, and can choose the wrong order."], "caution": "The crystal's structure or ground state is in some doubt; see the notes after the results.", "values": {"mean_charges_e": {"Zr": 1.22, "Ti": 0.72, "Sn": -1.94}, "mean_basin_volumes_Å3": {"Zr": 17.8, "Ti": 14.7, "Sn": 30.8}}, "structure": {"cell": {"a": 4.036, "c": 15.553}, "sites": [["Zr", "4e", 0, 0, 0.1774], ["Ti", "4c", 0, 0.5, 0], ["Sn", "4e", 0, 0, 0.3679]], "relaxed_in": "r²SCAN", "starting_structure": "a calculated one from the Alexandria database"}, "ground_state": {"method": "r²SCAN", "program": "our DFT code", "energy_above_hull_meV_per_atom": 6, "magnetic_order": "antiferromagnetic"}, "notes_on_the_results": {"notes": ["The remaining notes are on the crystal's structure and ground state.", "Another structure of this formula, one from Alexandria in space group P4/nmm, lies 5 meV per atom below the crystal."]}, "run_times": {"this_property": ["Our DFT code, r²SCAN single point with Bader charges (12 atoms, 576 k-points, spin-polarised): 33 s on 16 vCPUs (Intel Xeon)."]}}